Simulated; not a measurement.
{"material": "amorphous Al₀.₉La₀.₁O₁.₅ on 4H-SiC", "family": "amorphous insulators on GaN and silicon carbide", "design": {"channel": "4H-SiC", "host": "Al", "guest": "La", "share": 0.1, "nitrogen": 0}, "what": "one cell of amorphous Al₀.₉La₀.₁O₁.₅", "formula": "Al43La5O72", "method": "Quenched from the melt with the learned potential PET-MAD, which also gave the vibrations, and relaxed with its cell in r²SCAN (our DFT code). The gap with vibrations is from one snapshot, so its difference from the gap at rest is noisy. A gap is at Γ. It passes over one filled level for every 20 anions, and up to as many empty ones that are spread over fewer than ten atoms. Our DFT code is version 0.2.0, and VASP is version 6.6.1, in our patched build r10. PET-MAD gives forces in two ways, as the gradient of its energy and by a quicker direct prediction, which needn't agree with it. This cell was quenched with the gradient, and the glasses in the method's own check against measurements with the direct forces. The optical permittivity is from r²SCAN in VASP.", "check_against_measurements": {"summary": "Barriers for holes were compared with 18 photoemission values from three groups, mostly of simple oxides on GaN. A change of insulator within one group's values was 0.63 eV off, against 1.03 eV for predicting no change, but among the metal oxides alone it was hardly better than predicting no change. Barriers for electrons failed the same check (1.6 eV off, no better than no change), and oxynitrides, the interface's own dipole and the other properties are unchecked.", "properties": {"barrier for holes": {"bar": "missed, with an error in a change of 0.63 eV, where 0.5 was allowed and predicting no change gives 1.03", "least_change_taken_as_resolved": "0.65 eV"}}, "failed": {"barrier for electrons": "an error in a change of 1.63 eV, against a bar of 0.50 and 1.60 for predicting no change"}}, "known_limit": "Against 12 measured cases on GaN and SiC, ten of this method's conduction edges were within about 0.8 eV, as often high as low. MgO's was about 3 eV too low, and that of an oxide of Al and Ti 1.5 eV too high. So a change in the barrier for electrons between insulators was no better than predicting none.", "caveats": ["By our own rule, a cell is partly crystallised if its cations' strongest Bragg peak is over half a perfect crystal's. Glassy ones have 0.15 to 0.4 of it, and some lie between.", "The hybrid's gaps of these glasses can miss those of real films by about 2 eV either way. Silica's is 9.9 eV against a measured 8.9 (Afanas'ev and Stesmans, 2000), and MgO's barriers on GaN are 2.3 eV for holes and 0.1 for electrons, against a measured 1.2 and 2.8 (Supardan and colleagues, 2019)."], "quench_ps": 13.8, "partly_crystallised": false, "density_g_cm3": 3.591, "optical_permittivity_zz": 2.949, "gap_ev": {"r2scan": 4.374, "hse06": 5.462, "dielectric_dependent_pbe0": 7.086, "dielectric_dependent_pbe0_with_vibrations": 6.682}, "cations": {"Al": {"anions_around": 4.558, "median_bond_angstrom": 1.809}, "La": {"anions_around": 7.2, "median_bond_angstrom": 2.521}}, "largest_force_left_ev_angstrom": 0.019, "structure_from_learned_potential": {"lattice_angstrom": [[11.192, 0.0, 0.0], [0.0, 11.192, 0.0], [0.0, 0.0, 11.192]], "sites_fractional": [["O", 0.8553, 0.5564, 0.8246], ["O", 0.6758, 0.8994, 0.1658], ["O", 0.8389, 0.0831, 0.8897], ["O", 0.9283, 0.755, 0.7459], ["O", 0.71, 0.3953, 0.0355], ["O", 0.1681, 0.1539, 0.9312], ["O", 0.3019, 0.0022, 0.5159], ["Al", 0.2145, 0.8715, 0.5554], ["La", 0.4508, 0.1223, 0.6566], ["O", 0.3856, 0.9918, 0.0914], ["O", 0.64, 0.7212, 0.3882], ["O", 0.0931, 0.1865, 0.1513], ["O", 0.8403, 0.3191, 0.6782], ["O", 0.9264, 0.3376, 0.9296], ["Al", 0.279, 0.8711, 0.0848], ["O", 0.1378, 0.9299, 0.1199], ["Al", 0.6459, 0.2458, 0.0737], ["Al", 0.0659, 0.7989, 0.8036], ["La", 0.9813, 0.7064, 0.2218], ["La", 0.0856, 0.4054, 0.5181], ["O", 0.4978, 0.4999, 0.9336], ["Al", 0.5532, 0.983, 0.0976], ["Al", 0.6173, 0.3925, 0.902], ["Al", 0.9434, 0.9562, 0.4503], ["Al", 0.6796, 0.0965, 0.8576], ["La", 0.548, 0.6937, 0.6055], ["Al", 0.5591, 0.8617, 0.8407], ["O", 0.1824, 0.8109, 0.4119], ["O", 0.1127, 0.3954, 0.0768], ["Al", 0.1546, 0.2093, 0.7797], ["Al", 0.1883, 0.2657, 0.0355], ["Al", 0.2921, 0.3738, 0.2513], ["O", 0.1621, 0.3588, 0.734], ["O", 0.6765, 0.2487, 0.2264], ["Al", 0.7109, 0.7805, 0.0596], ["La", 0.0604, 0.5109, 0.9023], ["Al", 0.1959, 0.005, 0.8754], ["O", 0.9023, 0.8768, 0.3164], ["O", 0.351, 0.4805, 0.1483], ["O", 0.5134, 0.0879, 0.233], ["Al", 0.0202, 0.1109, 0.605], ["O", 0.8908, 0.3457, 0.1957], ["Al", 0.0449, 0.3287, 0.2022], ["O", 0.9414, 0.5556, 0.0677], ["O", 0.1362, 0.7029, 0.9054], ["Al", 0.3916, 0.493, 0.444], ["O", 0.6396, 0.4631, 0.7517], ["O", 0.0473, 0.9413, 0.8738], ["O", 0.0448, 0.0475, 0.3451], ["Al", 0.367, 0.1178, 0.1827], ["Al", 0.4055, 0.0204, 0.3935], ["O", 0.4139, 0.3403, 0.7125], ["Al", 0.8008, 0.9606, 0.2345], ["Al", 0.3011, 0.4237, 0.7767], ["O", 0.9066, 0.0113, 0.1219], ["O", 0.4601, 0.7447, 0.8055], ["O", 0.5456, 0.0143, 0.8146], ["O", 0.6988, 0.2542, 0.8579], ["Al", 0.6135, 0.8756, 0.3962], ["O", 0.3681, 0.679, 0.0085], ["O", 0.2841, 0.5828, 0.7668], ["Al", 0.0531, 0.0398, 0.188], ["Al", 0.1744, 0.0769, 0.432], ["O", 0.3426, 0.7427, 0.5496], ["O", 0.8011, 0.5783, 0.5898], ["O", 0.6407, 0.0931, 0.0217], ["O", 0.7187, 0.498, 0.3248], ["Al", 0.405, 0.4018, 0.021], ["Al", 0.6612, 0.6327, 0.2595], ["O", 0.8398, 0.8271, 0.9671], ["O", 0.4539, 0.8752, 0.3622], ["O", 0.6955, 0.815, 0.7581], ["O", 0.0781, 0.9698, 0.5534], ["O", 0.8629, 0.8516, 0.5529], ["Al", 0.3871, 0.6342, 0.173], ["O", 0.2821, 0.3712, 0.9273], ["O", 0.1448, 0.3801, 0.3108], ["Al", 0.826, 0.5376, 0.4364], ["O", 0.5175, 0.4997, 0.5389], ["Al", 0.7425, 0.9186, 0.6374], ["O", 0.0056, 0.1717, 0.7465], ["O", 0.3018, 0.7666, 0.2041], ["Al", 0.8626, 0.4197, 0.0538], ["O", 0.8968, 0.3993, 0.4254], ["O", 0.2816, 0.8813, 0.9205], ["O", 0.78, 0.6972, 0.1783], ["Al", 0.6224, 0.15, 0.3464], ["O", 0.727, 0.2399, 0.4313], ["Al", 0.8044, 0.7123, 0.8459], ["O", 0.2853, 0.0881, 0.3128], ["O", 0.389, 0.6159, 0.3412], ["Al", 0.7813, 0.3406, 0.3179], ["O", 0.7047, 0.0068, 0.3551], ["Al", 0.7936, 0.4708, 0.711], ["O", 0.8867, 0.0954, 0.528], ["O", 0.244, 0.0825, 0.7425], ["O", 0.547, 0.6435, 0.1466], ["O", 0.0658, 0.6128, 0.6129], ["O", 0.3175, 0.2585, 0.1351], ["O", 0.7304, 0.0691, 0.6885], ["O", 0.6091, 0.2531, 0.622], ["Al", 0.9136, 0.9692, 0.9634], ["Al", 0.546, 0.3894, 0.6455], ["Al", 0.2259, 0.6417, 0.6232], ["Al", 0.3002, 0.7219, 0.8681], ["O", 0.13, 0.1959, 0.5277], ["Al", 0.7576, 0.1988, 0.5833], ["O", 0.9316, 0.6505, 0.4164], ["O", 0.186, 0.8, 0.697], ["Al", 0.328, 0.7626, 0.3709], ["O", 0.3856, 0.3588, 0.37], ["O", 0.2654, 0.5123, 0.5361], ["O", 0.61, 0.8905, 0.5542], ["Al", 0.9289, 0.6977, 0.5839], ["Al", 0.8695, 0.2349, 0.8255], ["O", 0.5655, 0.8502, 0.9963], ["O", 0.5102, 0.1131, 0.457], ["Al", 0.5244, 0.6509, 0.9753], ["O", 0.5147, 0.2929, 0.001], ["O", 0.6798, 0.6687, 0.9438]]}, "structure_after_r2scan": {"lattice_angstrom": [[11.369, 0.092, 0.323], [0.092, 10.873, -0.076], [0.323, -0.076, 11.257]], "sites_fractional": [["O", 0.8498, 0.5495, 0.8149], ["O", 0.6776, 0.9067, 0.1584], ["O", 0.8329, 0.085, 0.8996], ["O", 0.9326, 0.7556, 0.7505], ["O", 0.7089, 0.4023, 0.0391], ["O", 0.1846, 0.156, 0.9076], ["O", 0.2888, 0.0142, 0.4994], ["Al", 0.1999, 0.9101, 0.5877], ["La", 0.4522, 0.1016, 0.6535], ["O", 0.3872, 0.9853, 0.0937], ["O", 0.6432, 0.7276, 0.3983], ["O", 0.0984, 0.1727, 0.1373], ["O", 0.8396, 0.3133, 0.6684], ["O", 0.9231, 0.3343, 0.9226], ["Al", 0.2874, 0.854, 0.0911], ["O", 0.1361, 0.8969, 0.1278], ["Al", 0.6397, 0.2546, 0.0779], ["Al", 0.0649, 0.7933, 0.8121], ["La", 0.9797, 0.7015, 0.1998], ["La", 0.0856, 0.4237, 0.505], ["O", 0.4958, 0.5152, 0.937], ["Al", 0.5522, 0.9833, 0.1003], ["Al", 0.62, 0.4069, 0.9076], ["Al", 0.9422, 0.9507, 0.4464], ["Al", 0.6785, 0.1021, 0.8599], ["La", 0.5651, 0.6752, 0.6146], ["Al", 0.5631, 0.8625, 0.8425], ["O", 0.2069, 0.7807, 0.4815], ["O", 0.1025, 0.391, 0.0624], ["Al", 0.1493, 0.1971, 0.7582], ["Al", 0.1943, 0.2677, 0.0187], ["Al", 0.2877, 0.3765, 0.2455], ["O", 0.1641, 0.3535, 0.7298], ["O", 0.6733, 0.253, 0.2277], ["Al", 0.7096, 0.7743, 0.0618], ["La", 0.0532, 0.5052, 0.8828], ["Al", 0.1921, 0.996, 0.8695], ["O", 0.8971, 0.8741, 0.3169], ["O", 0.344, 0.4926, 0.1496], ["O", 0.5042, 0.0923, 0.2351], ["Al", 0.9998, 0.1209, 0.5943], ["O", 0.8897, 0.3384, 0.1885], ["Al", 0.0429, 0.3203, 0.1905], ["O", 0.9338, 0.5571, 0.0567], ["O", 0.1345, 0.6977, 0.9125], ["Al", 0.3993, 0.4846, 0.4446], ["O", 0.6345, 0.4632, 0.7444], ["O", 0.045, 0.9403, 0.8853], ["O", 0.0527, 0.0348, 0.3409], ["Al", 0.3656, 0.1236, 0.1721], ["Al", 0.4028, 0.0364, 0.3798], ["O", 0.4092, 0.3267, 0.7077], ["Al", 0.7958, 0.9545, 0.2369], ["Al", 0.2985, 0.423, 0.7683], ["O", 0.9091, 0.0044, 0.1259], ["O", 0.4671, 0.7405, 0.8199], ["O", 0.5511, 0.0178, 0.8149], ["O", 0.7005, 0.2634, 0.8575], ["Al", 0.6088, 0.8842, 0.4168], ["O", 0.3613, 0.7028, 0.0266], ["O", 0.287, 0.5863, 0.7621], ["Al", 0.0558, 0.0244, 0.1835], ["Al", 0.1712, 0.0898, 0.4194], ["O", 0.3886, 0.7243, 0.5637], ["O", 0.8064, 0.5791, 0.5859], ["O", 0.6293, 0.1001, 0.0208], ["O", 0.7251, 0.5037, 0.3269], ["Al", 0.3994, 0.4136, 0.0171], ["Al", 0.6579, 0.6379, 0.2661], ["O", 0.8377, 0.823, 0.9676], ["O", 0.4588, 0.8851, 0.378], ["O", 0.7004, 0.811, 0.762], ["O", 0.0606, 0.9724, 0.5552], ["O", 0.8637, 0.8459, 0.5539], ["Al", 0.3932, 0.6419, 0.1908], ["O", 0.2854, 0.3814, 0.9223], ["O", 0.1382, 0.3781, 0.296], ["Al", 0.8344, 0.5412, 0.4303], ["O", 0.521, 0.478, 0.5353], ["Al", 0.7466, 0.9169, 0.6446], ["O", 0.0002, 0.1661, 0.742], ["O", 0.3103, 0.7765, 0.2363], ["Al", 0.8605, 0.4155, 0.0505], ["O", 0.8979, 0.3944, 0.4159], ["O", 0.2828, 0.8834, 0.921], ["O", 0.7774, 0.7, 0.1813], ["Al", 0.6167, 0.1581, 0.3478], ["O", 0.7172, 0.2468, 0.4333], ["Al", 0.8044, 0.7096, 0.8463], ["O", 0.2825, 0.1038, 0.3039], ["O", 0.4096, 0.6134, 0.3488], ["Al", 0.7814, 0.3409, 0.3171], ["O", 0.6954, 0.0092, 0.3555], ["Al", 0.7896, 0.4669, 0.7024], ["O", 0.8785, 0.0973, 0.5107], ["O", 0.2242, 0.0497, 0.7183], ["O", 0.5497, 0.6545, 0.152], ["O", 0.0706, 0.6132, 0.6209], ["O", 0.3139, 0.2643, 0.121], ["O", 0.752, 0.0692, 0.6983], ["O", 0.6085, 0.2314, 0.634], ["Al", 0.9066, 0.969, 0.968], ["Al", 0.5451, 0.3747, 0.6479], ["Al", 0.2336, 0.6604, 0.6083], ["Al", 0.2993, 0.7207, 0.8702], ["O", 0.1143, 0.2041, 0.5213], ["Al", 0.7561, 0.1952, 0.5793], ["O", 0.9516, 0.6433, 0.4155], ["O", 0.1911, 0.8066, 0.7102], ["Al", 0.3493, 0.7621, 0.4021], ["O", 0.3786, 0.3552, 0.3582], ["O", 0.2678, 0.5145, 0.5305], ["O", 0.6113, 0.9049, 0.5723], ["Al", 0.9372, 0.6966, 0.5861], ["Al", 0.8647, 0.2312, 0.8219], ["O", 0.5662, 0.8478, 0.9973], ["O", 0.4997, 0.1257, 0.4558], ["Al", 0.521, 0.6704, 0.9777], ["O", 0.5154, 0.3066, 0.0061], ["O", 0.6808, 0.6624, 0.946]]}, "run_times": ["r²SCAN and HSE06 on the channel's crystal in our DFT code (8 atoms): 8 s on 16 vCPUs (Intel Xeon).", "melt and quench of the insulator on the channel with PET-MAD, 10 runs (290 atoms): 788 to 1,749 s each on 16 vCPUs (AMD EPYC, Intel Xeon).", "r²SCAN relaxation of the stack in our DFT code, 10 runs (386 atoms): 160 to 285 s each on 16 vCPUs (AMD EPYC, Intel Xeon).", "melt, quench and vibrations of the glass with PET-MAD, on its energy's gradient, 6 runs (120 atoms): 4,517 to 4,738 s each on 4 vCPUs (AMD EPYC).", "r²SCAN relaxation of the glass in our DFT code, 6 runs (120 atoms): 116 to 325 s each on 16 vCPUs (AMD EPYC, Intel Xeon).", "levels of the glass in our DFT code, once with HSE06 and twice with dielectric-dependent PBE0, 6 runs (120 atoms): 191 to 395 s each on 16 vCPUs (AMD EPYC, Intel Xeon)."]}